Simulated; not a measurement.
{"formula": "Er5Sb3", "space_group": "P6_3/mcm", "property": "phonon-limited electrical resistivity", "method": {"name": "An attempt at harmonic phonons and their coupling to the electrons by linear response in r²SCAN, without spin–orbit coupling, and then at the Boltzmann equation, whose result our own script scales to the converged plasma energy", "program": "our DFT code", "known_error": "In our tests it gave 0.35 to 1.6 times the measured resistivities of 37 compounds, and typically 0.85 times, but no crystal in those tests has 4f moments."}, "notes": ["The 4f moments of Er, which would scatter the carriers too, are left out.", "The second relaxation and the linear response have no dispersion forces.", "The remaining notes are on the crystal's structure and ground state.", "Er is calculated as trivalent, with its 4f electrons held in the core, so their moment and levels are left out. Its PAW file is pslibrary's, regenerated with an added f projector that was set by agreement with VASP.", "The ground state's values with spin–orbit coupling are our DFT code's without it, plus the changes that VASP finds in r²SCAN, since our DFT code can't add it with our PAW files that hold 4f electrons in the core."], "caution": "Some of these results are doubtful; see the notes after them.", "values": {"resistivity_300K_microohm_cm": null}, "structure": {"cell": {"a": 8.823, "c": 6.177}, "sites": [["Er", "4d", "1/3", "2/3", 0], ["Er", "6g", 0.2471, 0, 0.25], ["Sb", "6g", 0.6118, 0, 0.25]], "relaxed_in": "r²SCAN+rVV10", "starting_structure": "a calculated one from the Materials Project"}, "ground_state": {"method": "r²SCAN+rVV10", "program": "our DFT code", "energy_above_hull_meV_per_atom": 0, "magnetic_order_without_4f_moments": "ferromagnetic", "kind_of_order_is_decided_in_this_method": false}, "notes_on_the_results": {"notes": ["No value is given. The ground state has moments, which a run in PBEsol didn't keep, and this calculation is of the crystal without them.", "The run's numbers follow all the same. They may be far off.", "Our DFT code relaxed the crystal again in r²SCAN, where its volume is 1.4% larger. Linear response gave its harmonic phonons and their coupling to the electrons, on a mesh that stands for a supercell 12 Å wide. The electrons' smearing of 0.4 eV, with which the phonons were calculated, can hide a weak charge-density wave. For the sums over the Fermi surface, the phonons and their coupling were interpolated onto a much denser mesh.", "By the Boltzmann equation, phonons give a perfect crystal 82.7 μΩ cm at 300 K, as the inverse of its mean conductivity. It is 128 in the plane of a and b, and 48.2 along c.", "Carriers, in r²SCAN: a plasma energy of 2.72 eV, 0.87 states per eV per atom at the Fermi level, and a root mean square speed of 0.29 × 10⁶ m/s. The plasma energy is a root mean square over directions. It is 2.13 in the plane of a and b, and 3.62 along c. The density of states is averaged over much less than 0.1 eV, and a mean over that range differs from it.", "Scattering: λ = 0.54, and λ_tr = 0.58 with each collision counted by how much it turns the current. Half of λ_tr comes from phonons under 10.0 meV. The lifetime, by Drude's formula, is 8.02 fs.", "In μΩ cm, the resistivity is 1207 λ_tr over the square of the plasma energy in eV, times 0.98 for how fully 300 K excites the phonons, and times 0.88 for the rest: the current favours the states that scatter least, and the bands change within kT of the Fermi level. With only the temperature and the phonons' excitation changed, as in Ziman's formula, it rises by 0.345% per K at 300 K, and falls to 17.0 μΩ cm at 77 K, where that formula errs high. Half of the resistivity at 77 K comes from phonons under 9.6 meV.", "The mean free path, weighted by the current, is 3.19 nm. A square wire 8 nm wide along c, the best of three directions at right angles, would have 61.2 μΩ cm, if its walls scatter every electron diffusely. Wires in other directions may differ: in our two tests on cubic metals, they gave up to 7% more in NiAl, and about twice as much in ReO₃.", "By Drude's formula, the resistivity is scaled from the plasma energy on the Fermi surface's mesh to the converged one. The mean free path isn't scaled, and its change with the mesh isn't given. With an eighth of the points on the mesh for the Fermi surface, the resistivity comes out 2% lower, and the wire's differs by 1%. The density of states on the mesh for the Fermi surface is 5% above the converged one, so λ is probably about as much too high. The figure that is given for the states at the Fermi level is the converged one, and not the mesh's. The phonons' own mesh wasn't refined.", "The remaining notes are on the crystal's structure and ground state.", "The magnetic order is undecided, since a rougher run with opposed spins, which are slight within the atomic spheres, ended near or below parallel spins and wasn't followed up. DFT often gives a metal weak moments, outside its 4f shells, that the real one lacks, so this one's may not be real. In the real crystal, ordered 4f spins can induce such weak moments, and set their order."]}, "run_times": {"this_property": ["Our DFT code, r²SCAN single point, 2 runs (16 atoms): 11 s (36 k-points) and 27 s (288 k-points) on 4 vCPUs (AMD EPYC).", "Our DFT code, r²SCAN relaxation (16 atoms, 150 k-points, 5 steps): 12 s on 16 vCPUs (AMD EPYC).", "Our DFT code, r²SCAN DFPT electron–phonon coupling with its ground state, Boltzmann resistivity and Eliashberg equations (16 atoms, 6×6×6 k-mesh, 2×2×2 q-mesh, 14×14×14 fine k- and q-mesh): 18 min on 60 vCPUs (Intel Xeon).", "Together these used 18 vCPU-hours."]}}